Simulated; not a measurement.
{"formula": "CoRuSn4", "space_group": "I422", "property": "Bader charges", "method": {"name": "r²SCAN, with Bader's analysis of the density", "program": "our DFT code", "known_error": "In our tests on over 100 crystals, our DFT code's and VASP's mean charges of an element differed by 0.01 e in the median, and by about 0.3 e at most, in perchlorates, where our DFT code's match a calculation with all the electrons."}, "notes": ["A Bader charge is not an oxidation state: in a salt it's usually smaller, and in an alloy it also counts how the atoms share the space.", "Our own script averages the atoms' charges, and gives any maximum of the density on a bond between two like atoms of a non-metal or metalloid to those atoms.", "Electrons between the atoms, as in an electride, count as an atom's unless the density has a maximum there.", "The values leave out spin–orbit coupling.", "The remaining notes are on the crystal's structure and ground state.", "r²SCAN puts the magnetic metals Cr, Fe and Co too low in energy beside many of their compounds, so one that has been made can seem unstable, most of all where that element is among its competing phases. r²SCAN puts grey tin, the reference for Sn, about 0.1 eV per atom too far below white tin, the metal (against the real difference in Mehl et al., arXiv:2010.07168). So a metal's formation energy can be about 0.1 eV too high for each Sn atom, as our fit to measured intermetallics also finds, with a wide scatter. That changes its energy above the hull only where elemental Sn is a competing phase.", "r²SCAN can give a metal moments that are too large, or that the real one lacks, and can choose the wrong order."], "structure": {"cell": {"a": 6.48, "c": 5.465}, "sites": [["Co", "2a", 0, 0, 0], ["Ru", "2b", 0, 0, 0.5], ["Sn", "8j", 0.1619, 0.6619, 0.25]], "relaxed_in": "r²SCAN", "starting_structure": "a calculated one, made by putting other elements into a structure from the Materials Project or the Crystallography Open Database and relaxing it with the learned potential PET-OMat"}, "values": {"mean_charges_e": {"Co": -0.2, "Ru": -0.75, "Sn": 0.24}, "mean_basin_volumes_Å3": {"Co": 13.8, "Ru": 18.4, "Sn": 20.6}}, "ground_state": {"method": "r²SCAN", "program": "our DFT code", "energy_above_hull_meV_per_atom": 86, "magnetic_order": "antiferromagnetic"}, "run_times": {"this_property": ["Our DFT code, r²SCAN single point with Bader charges (12 atoms, 384 k-points, spin-polarised): 60 s on 16 vCPUs (Intel Xeon)."]}}